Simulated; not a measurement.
{"formula": "Au8Ge3Bi3", "space_group": "C2/m", "property": "relaxed structure and formation energy", "method": {"name": "r²SCAN", "program": "our DFT code", "known_error": "On compounds other than oxides and halides in our tests, it missed measured formation enthalpies by 0.06 eV per atom and volumes by 1.6% on average. Its competing phases and elements may have used any of our builds. Put on one zero, their energies agreed within 0.13 meV per atom in nine of ten, but about one magnetic run in fifty ended in another state."}, "notes": ["DFT took every step of the relaxation. No distortion of lower symmetry was looked for, except any that an order of spins or orbitals brings, so the crystal may be unstable against one.", "The values with spin–orbit coupling rest on a further run, with no atom moved. All the others leave it out. In our tests on six compounds, our DFT code and VASP differed by 0.01 eV per atom on average in the coupling's effect on the formation energy.", "The hull is built from a list of measured and predicted phases of these elements, in the same method. Most of those were relaxed by a learned potential and then loosely by DFT, which in a few left the potential's cell as it was.", "In our tests the cohesive energies of 22 transition metals missed by 0.4 eV per atom on average, and a compound carries its elements' errors in proportion.", "Without spin–orbit coupling, which lowers free atoms of Tl, Pb, Bi and Po, the cohesive energy is too high.", "The states at the Fermi level are averaged over about 0.1 eV.", "A label such as Au1 counts that element's sites, in the structure's order.", "The formation energy is relative to fcc Au, diamond Ge and rhombohedral Bi.", "Our list of phases has no other structure of this formula, so none was compared."], "caution": "Some of these results are doubtful; see the notes after them.", "structure": {"cell": {"a": 16.344, "b": 4.25, "c": 9.921, "beta": 117.99}, "sites": [["Au", "4i", 0.1223, 0, 0.9045], ["Au", "4i", 0.1323, 0, 0.3652], ["Au", "4i", 0.3816, 0, 0.287], ["Au", "4i", 0.4719, 0, 0.8177], ["Ge", "2a", 0, 0, 0], ["Ge", "4i", 0.315, 0, 0.4723], ["Bi", "2c", 0, 0, 0.5], ["Bi", "4i", 0.2928, 0, 0.879]], "relaxed_in": "r²SCAN", "before_relaxation": {"source": "a calculated one from the Alexandria database", "space_group": "C2/m", "cell": {"a": 16.275, "b": 4.458, "c": 9.888, "beta": 119.77}, "sites": [["Au", "4i", 0.1205, 0, 0.8948], ["Au", "4i", 0.1315, 0, 0.3559], ["Au", "4i", 0.376, 0, 0.2845], ["Au", "4i", 0.4773, 0, 0.82], ["Ge", "2a", 0, 0, 0], ["Ge", "4i", 0.32, 0, 0.4848], ["Bi", "2c", 0, 0, 0.5], ["Bi", "4i", 0.2988, 0, 0.8845]]}}, "values": {"formation_energy_eV_per_atom": 0.074, "energy_above_hull_meV_per_atom": 79, "cohesive_energy_eV_per_atom": 3.2, "band_gap_eV": 0.0, "states_at_fermi_level_per_eV_per_atom": 0.41, "unenhanced_sommerfeld_coefficient_mJ_per_K2_per_mol_of_atoms": 0.96, "density_g_per_cm3": 13.21, "volume_Å3_per_atom": 21.73, "magnetic_order": "none", "formation_energy_with_spin_orbit_eV_per_atom": 0.087, "band_gap_with_spin_orbit_eV": 0.0, "states_at_fermi_level_with_spin_orbit_per_eV_per_atom": 0.41, "dimensions_of_bonding": 3, "is_polar": false, "nearest_neighbours_Å": {"Au–Ge": 2.54, "Au–Bi": 2.87}, "neighbours": {"Au1": "1 Ge at 2.58 Å, 4 Au (2 at 2.83 and 2 at 3.05 Å) and 4 Bi (2 at 2.87, 1 at 2.91 and 1 at 3.55 Å)", "Au2": "4 Ge (2 at 2.56, 1 at 2.66 and 1 at 3.23 Å), 2 Au at 2.79 Å and 1 Bi at 3.03 Å", "Au3": "1 Ge at 2.54 Å, 3 Au (2 at 2.83 and 1 at 3.02 Å) and 4 Bi (2 at 2.98 and 2 at 3.31 Å)", "Au4": "3 Ge (2 at 2.69 and 1 at 3.17 Å), 6 Au at 2.79 to 3.29 Å and 1 Bi at 3.26 Å", "Ge1": "8 Au (2 at 2.58, 4 at 2.69 and 2 at 3.23 Å)", "Ge2": "5 Au (4 at 2.54 to 2.66 and 1 at 3.17 Å)", "Bi1": "8 Au (4 at 2.98, 2 at 3.03 and 2 at 3.55 Å)", "Bi2": "6 Au at 2.87 to 3.31 Å"}, "shortest_distances_of_other_pairs_Å": {"Ge–Ge": 3.23, "Ge–Bi": 3.6, "Bi–Bi": 3.92}, "lowest_mixture_of_other_formulas": [{"formula": "AuBi", "space_group": "P6_3/mmc", "share_of_atoms": 0.429, "formation_energy_eV_per_atom": -0.012, "structure_is_from": "Alexandria"}, {"formula": "Au", "share_of_atoms": 0.357}, {"formula": "Ge", "share_of_atoms": 0.214}], "energy_above_that_mixture_meV_per_atom": 79}, "notes_on_the_results": {"notes": ["Started from a learned potential's guess instead, DFT relaxes the crystal into another form, which isn't clearly lower.", "No lower state came from starting with parallel or opposed spins."]}, "run_times": {"relaxation_and_ground_state": ["The learned potential PET-MAD, first guess at the structure, which DFT may not use (14 atoms): 14 s on 4 vCPUs (AMD EPYC).", "Our DFT code, r²SCAN single point, 5 runs (14 atoms): from 26 s (36 k-points, spin-polarised) to 34 s (120 k-points, light settings) on 4 vCPUs (Intel Xeon), summing to 2.4 min.", "Our DFT code, r²SCAN single point, 22 runs: from 8 s (14 atoms, 144 k-points, light settings) to 86 s (28 atoms, 80 k-points, spin-polarised, light settings) on 16 vCPUs (Intel Xeon), summing to 11 min.", "Our DFT code, r²SCAN relaxation, 3 runs (14 atoms): from 15 s (48 k-points, 6 steps) to 40 s (120 k-points, 6 steps) on 16 vCPUs (Intel Xeon), summing to 92 s.", "Our DFT code, r²SCAN single point with band energies (14 atoms, 144 k-points, bands at 225 k-points): 49 s on 16 vCPUs (Intel Xeon).", "Our DFT code, r²SCAN single point with density of states (14 atoms, 81 k-points, 648-point k-mesh for the density of states): 26 s on 16 vCPUs (Intel Xeon).", "Our DFT code, r²SCAN+SOC single point with density of states (14 atoms, 81 k-points, 648-point k-mesh for the density of states): 1.8 min on 16 vCPUs (Intel Xeon).", "Together these used 4.4 vCPU-hours."]}}